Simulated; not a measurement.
{"property": "capture of carriers at a defect's level", "host": "monoclinic HfO₂", "formula": "HfO2", "space_group": "P2_1/c", "defect": "Cr on a site of Hf", "symbol": "Cr_Hf", "level": "(+1/0)", "series": ["Capture at the levels of Cr_Hf in monoclinic HfO₂", "Capture at the (+1/0) level of Cr_Hf in monoclinic HfO₂, alone and with a neighbouring defect", "Capture at the (+1/0) level of defects on a site of Hf in monoclinic HfO₂", "Capture at the (+1/0) level of Cr on a cation's site, in several hosts"], "method": "Every value is calculated by DFT, and not measured, in our plane-wave PAW DFT code. Each is under its method's name: the screened hybrid HSE06; DD-r²SCAN, which is r²SCAN with a share of 1/ε∞ = 0.22 of unscreened exact exchange; the middle-range hybrid HISS; or plain r²SCAN, whose gap is too narrow. The cell has 144 sites, on r²SCAN's lattice, with one mean-value k-point and smooth cutoffs centred on 510 eV (HSE06 and HISS) and 540 eV (DD-r²SCAN and r²SCAN). Each charge's start came from a search of many sites, shapes and spins in r²SCAN and HSE06. HSE06 relaxed those starts. To find two states that a downhill path joins, one charge's structure is then given the other charge and relaxed. Each method relaxed both states at those spins, and followed each along the line through the minima, with closed shells kept unpolarised. Lower electronic states were searched for at both minima's structures, and not at the other points. The points take a looser SCF tolerance than the default, which moved a test's energy by under 0.2 meV. Where the carrier leaves its orbital on the defect, the difference of the two curves is extended as a straight line. Levels have Kumagai and Oba's correction (Phys. Rev. B 89, 195205), and count from that method's own band edges. The ions beyond the cell are added, as a second vibration that a point charge displaces, to the relaxation energies, Huang–Rhys factors, light, barriers and cross-sections. Cross-sections follow Alkauskas, Yan and Van de Walle (Phys. Rev. B 90, 075202), on each method's anharmonic curves. All take HSE06's electron–phonon coupling with the bands within 26 meV of the edge, uncorrected for the cell's charge, and a point charge's Sommerfeld factor at HSE06's harmonic mean mass. That analysis is by our own code. There is no spin–orbit coupling, dispersion term, vibrational entropy or narrowing of the gap by vibrations.", "lab_check": {"result": "This kind missed most of the marks that were set before it was compared with measurements. Only its levels passed. The figures are HSE06's, mostly for Si, Ge and GaN, and no gate oxide or silicon nitride was checked.", "levels": "Passed in HSE06 and DD-r²SCAN, and missed in the other two. 55 of 57 were found, and missed by 0.13 eV on average (10% of the gap), and by up to 0.67. DD-r²SCAN's missed by 0.13, HISS's by 0.18 and r²SCAN's by 0.28. Differences within a host missed by 0.14 eV, which is 90% of their mean size, though those over 0.2 eV had the right sign in 93% of pairs. The only three in oxides (Ga₂O₃ and ZnO) were all about 0.4 eV too shallow (34 to 71% of their depth). HSE06's gaps of GaN and AlN are 8% too narrow, and the other hybrids' 5 to 16% too wide. Oxides' gaps may be further off.", "relaxation_energies": "Missed. 20 were too large by 0.17 eV on average (53% of the measured mean), as an offset and not a factor, and the other hybrids' were larger still. In GaN about 0.07 eV of that comes from how the measured ones are defined. Changes within a host were good to 28%, and those over 0.1 eV had the right sign in 96% of pairs. Ten phonon energies were 37% too low, largely as they leave out the ions beyond the cell.", "light": "Missed. All 16 energies were too low, by 0.45 eV on average (17%; DD-r²SCAN's missed by 12% and HISS's by 11%) and by up to 1.3 in ZnO, though changes over 0.2 eV within a host all had the right sign. Ten widths in GaN were within 11% on average, but their order was unreliable.", "cross_sections": "Missed badly. 30 of 44 got a value. The 16 that release under three times their relaxation energy were off by a median factor of 10, and by up to 10⁵. The other 14 were off by a median factor of about 6,000, and by up to 10¹⁰ or more, nearly all too low, as were all 7 at attractive centres.", "barriers": "Missed. The cross-sections' own had a value for only 11, which missed by 0.02 eV on average, or as much as their size. Of the 16 classical barriers on the curves, 8 were under 0.1 eV, and the rest were 0.12 to 2.3 eV. So a high barrier or a small cross-section here doesn't show that the real capture is slow."}, "known_error": "A random sample, of 69 levels of 25 defects, was repeated in HSE06 in a cell about twice as large, at one k-point. In gaps over 2 eV the levels moved by 0.3% of the gap on average, the relaxation energies by 1.5% of their mean and the barriers by 5% of theirs. In narrower gaps those were 1.3%, 7% and 27%, the last mostly in a few cases. Cross-sections typically moved under twofold, but at worst by over 10⁵ (in Ge). By the later, fuller set of those repeats, about one in nine distances between the minima, and one in seven Huang–Rhys factors, moved by 10% or more. Searching 26 crossings in all coordinates changed their barriers by about 20% of their mean, and lowered 5 by over 0.1 eV. In a small cell, VASP's HSE06 repeated 172 sums of the two relaxation energies to 0.3% of their mean in the wider gaps, and to 0.5% in the narrower. In one more it ended in another electronic state, and was 55% higher. A barrier that rests on an extended curve is rough. Searching 47 defects again, with three times the random moves, found a state that was over 0.1 eV lower at 5 of their 154 stable charges (3%), all in oxides.", "definitions": "Q is the mass-weighted distance along the straight line from the higher charge's minimum (x = 0) to the lower's (x = 1). A charge's relaxation energy is its energy at the other's structure above its own minimum. Its phonon energy is from the cell's curvature along Q about that minimum, and its Huang–Rhys factor counts the phonons in its relaxation. A barrier on the curves is the least classical energy at which the two states meet, with the carrier at its band's edge. Tunnelling or a crossing off the line can make a real activation energy far lower, and a repulsive centre's field adds to it. Marcus's is (released − λ)²/4λ, for the mean relaxation energy λ, where the two are within twofold. A capture is inverted if it releases more than the final charge's relaxation energy. Light's energies are vertical ones, between the level and that band's edge. They're given where they lie in the gap and both charges keep the carrier on the defect, and don't show that it glows. A width is at half height, for a Gaussian. It takes one vibration along the line for all those in the cell, and so is narrower than they would give wherever soft and stiff ones both take part. A cross-section is for direct capture by many phonons alone, into one final structure, and is the coefficient over √(3kT/m), with the density-of-states mass. It leaves out capture through excited or hydrogen-like states, other vibrations, Auger capture and light, so a real one can be far larger. The carrier is taken to be in its band, though many oxides trap holes by themselves. A host's atom between the sites, with an empty site beside it, has sometimes just swung aside by about 1 Å, with its bonds whole. A small v is a vacancy.", "notes_with_values_in_HSE06_unless_they_name_another_method": ["In this host HSE06 traps a hole with no defect, about 0.11 eV from its band's edge. So a defect binds one only by as much as its level is deeper than that.", "Some of these results are doubtful; see the notes after them."], "band_gap_eV": {"HSE06": 5.72, "DD-r²SCAN": 6.58, "HISS": 6.58, "r²SCAN": 4.59}, "level_above_valence_band_eV": {"HSE06": 0.73, "DD-r²SCAN": 0.89, "HISS": 0.77, "r²SCAN": 0.47}, "distance_between_the_minima_u½Å": {"HSE06": 3.14, "DD-r²SCAN": 3.17, "HISS": 3.37, "r²SCAN": 2.71}, "longest_move_of_an_atom_Å": {"HSE06": 0.22, "DD-r²SCAN": 0.22, "HISS": 0.26, "r²SCAN": 0.18}, "part_of_each_relaxation_energy_from_ions_beyond_the_cell_eV": 0.28, "states": [{"charge": 1, "net_spin_μB": 1, "structure_in_HSE06": "One Cr lies 0.30 Å from a 7-fold site of Hf, with 6 O at 1.62 to 2.22 Å.", "relaxation_is_a_rough_one_from_an_extended_curve_in": "DD-r²SCAN and r²SCAN", "relaxation_energy_eV": {"HSE06": 1.03, "DD-r²SCAN": 1.08, "HISS": 1.09, "r²SCAN": 0.81}, "phonon_energy_meV": {"HSE06": 29, "DD-r²SCAN": 29, "HISS": 30, "r²SCAN": 28}, "Huang_Rhys_factor": {"HSE06": 29.0, "DD-r²SCAN": 31.0, "HISS": 30.0, "r²SCAN": 22.0}}, {"charge": 0, "net_spin_μB": 2, "structure_in_HSE06": "One Cr lies on a 7-fold site of Hf, with 6 O at 1.79 to 2.27 Å.", "relaxation_energy_eV": {"HSE06": 1.26, "DD-r²SCAN": 1.3, "HISS": 1.44, "r²SCAN": 1.05}, "phonon_energy_meV": {"HSE06": 29, "DD-r²SCAN": 29, "HISS": 29, "r²SCAN": 29}, "Huang_Rhys_factor": {"HSE06": 38.0, "DD-r²SCAN": 39.0, "HISS": 43.0, "r²SCAN": 30.0}}], "electron_capture": {"reaction": "Cr_Hf(+1) + e⁻ → Cr_Hf(0)", "centre": "attractive", "energy_released_eV": {"HSE06": 4.99, "DD-r²SCAN": 5.69, "HISS": 5.81, "r²SCAN": 4.11}, "barrier_rests_on_an_extended_curve_in": "HSE06, DD-r²SCAN, HISS and r²SCAN", "barrier_on_the_curves_eV": {"HSE06": "over 2.5", "DD-r²SCAN": "over 2.5", "HISS": "over 2.5"}, "Marcus's_barrier_eV": {"HSE06": "over 2.5", "DD-r²SCAN": "over 2.5", "HISS": "over 2.5", "r²SCAN": "over 2.5"}, "emitted_light_eV": {"HSE06": 3.73, "DD-r²SCAN": 4.39, "HISS": 4.37, "r²SCAN": 3.06}, "its_width_at_0_K_eV": {"HSE06": 0.55, "DD-r²SCAN": 0.56, "HISS": 0.58, "r²SCAN": 0.52}, "doubts_on_the_cross_section": "In HSE06 the capture releases over three times its relaxation energy, where one vibration gives far too little, and other routes usually take over. An attractive centre often captures much faster through its hydrogen-like states.", "direct_multiphonon_cross_section_at_300_K_cm²": {"HSE06": "under 1e-24", "DD-r²SCAN": "under 1e-24", "HISS": "under 1e-24", "r²SCAN": "under 1e-24"}, "in_HSE06": {"coupling_eV_per_u½Å": 0.007, "coupling_taken_at": "Cr_Hf(+1)", "Sommerfeld_factor_at_300_K": 10.0}}, "hole_capture": {"reaction": "Cr_Hf(0) + h⁺ → Cr_Hf(+1)", "centre": "neutral", "energy_released_eV": {"HSE06": 0.73, "DD-r²SCAN": 0.89, "HISS": 0.77, "r²SCAN": 0.47}, "barrier_rests_on_an_extended_curve_in": "DD-r²SCAN, HISS and r²SCAN", "barrier_on_the_curves_eV": {"HSE06": 0.03, "DD-r²SCAN": 0.01, "HISS": 0.05, "r²SCAN": 0.04}, "Marcus's_barrier_eV": {"HSE06": 0.04, "DD-r²SCAN": 0.02, "HISS": 0.05, "r²SCAN": 0.06}, "absorbed_light_that_frees_the_carrier_eV": {"HSE06": 1.99, "DD-r²SCAN": 2.19, "HISS": 2.2, "r²SCAN": 1.52}, "direct_multiphonon_cross_section_at_300_K_cm²": {"HSE06": 6.2e-16, "DD-r²SCAN": 1.2e-15, "HISS": 3.2e-16, "r²SCAN": 3.1e-16}, "its_range_among_the_hybrids_in_decades": 0.6, "in_HSE06": {"coupling_eV_per_u½Å": 0.0067, "coupling_taken_at": "Cr_Hf(+1)", "Sommerfeld_factor_at_300_K": 1.0, "coefficient_at_300_K_cm³_per_s": 4.1e-09, "cross_section_cm²": {"150 K": 8e-16, "450 K": 5.3e-16}, "its_activation_energy_near_300_K_eV": -0.01}}, "agreement_between_methods": {"the_level_lies": {"in the gap's lower half": "HSE06, DD-r²SCAN, HISS and r²SCAN"}, "the_lower_barrier_on_the_curves_is": {"the hole's": "HSE06, DD-r²SCAN, HISS and r²SCAN"}, "the_electron's_capture_is": {"inverted": "HSE06, DD-r²SCAN, HISS and r²SCAN"}, "the_hole's_capture_is": {"not inverted": "HSE06, DD-r²SCAN, HISS and r²SCAN"}, "range_of_λ_among_the_hybrids_as_percent_of_its_mean": 9}, "atoms_in_HSE06": {"orbital_that_takes_the_carrier": "By Löwdin's projections at x = 0.5 and one k-point, which can make like atoms differ, it has 61% on Cr1 (mostly d), 14% on O1 (mostly p) and 8% on O3 (mostly p), and 1% on the half of the atoms that is furthest from the defect.", "bonds_and_near_distances_that_change_most_Å_from_+1_to_0": ["Hf2–O1 2.525 → 2.207", "O5–Cr1 2.070 → 2.271", "O1–Cr1 1.625 → 1.807", "Hf3–O5 2.440 → 2.264", "Hf1–O1 2.402 → 2.236", "Hf2–O7 2.068 → 2.152"], "columns": "atom | place at x = 0, in Å from the defect's middle | move to x = 1, in Å | moments at x = 0 and 1, in μB | Bader charges likewise", "nearest_atoms": ["Cr1 | 0.00 0.00 0.00 | -0.02 0.04 0.00 | 1.13 1.98 | 2.26 2.14", "O1 | 0.72 1.19 -0.83 | 0.12 0.19 -0.03 | -0.14 -0.03 | -0.94 -1.21", "O2 | 1.38 -1.10 0.15 | 0.02 0.05 -0.03 | 0.02 -0.02 | -1.15 -1.20", "O3 | 0.50 0.58 1.66 | 0.09 0.13 -0.01 | -0.01 0.03 | -1.18 -1.25", "O4 | -1.64 1.06 0.67 | -0.01 0.01 0.03 | 0.00 -0.01 | -1.34 -1.36", "O5 | -0.82 -1.21 -1.46 | -0.02 -0.12 -0.15 | 0.00 0.01 | -1.32 -1.38", "O6 | -1.26 -1.50 1.03 | 0.03 0.03 -0.04 | 0.00 0.00 | -1.36 -1.37", "Hf1 | 0.13 2.22 -2.92 | 0.03 -0.06 0.08 | 0.00 0.01 | 2.76 2.77", "Hf2 | 2.76 2.67 -0.63 | -0.11 -0.05 0.01 | 0.00 0.00 | 2.75 2.77", "Hf3 | 0.23 -2.96 -2.81 | -0.02 0.02 0.00 | 0.00 0.00 | 2.77 2.77", "O7 | 4.24 3.75 -1.60 | -0.02 -0.02 0.00 | 0.00 0.00 | -1.39 -1.41"]}, "curves_in_HSE06": {"columns": "x | Q in u½Å | the cell's energy in eV above its own minimum, of Cr_Hf(+1) | of Cr_Hf(0). Brackets mark a point that the curve leaves out, as one charge's electrons are changing their state there or before it, and a dash one that wasn't obtained.", "points": ["-1.35 | -4.24 | 2.639 | –", "-1.04 | -3.28 | 1.435 | –", "-0.73 | -2.28 | 0.634 | (3.160)", "-0.40 | -1.25 | 0.172 | 1.989", "0.00 | 0.00 | 0.000 | 0.980", "0.25 | 0.78 | 0.057 | 0.541", "0.50 | 1.57 | 0.215 | 0.238", "0.75 | 2.35 | 0.454 | 0.059", "1.00 | 3.14 | 0.750 | 0.000", "1.38 | 4.34 | (0.885) | 0.146", "1.77 | 5.55 | – | 0.629", "2.12 | 6.64 | – | 1.449", "2.44 | 7.65 | – | 2.661"]}, "host_crystal": {"primitive_cell_Å": ["5.1136 0.0000 -0.0068", "0.0000 5.1816 0.0000", "-0.8647 0.0000 5.2237"], "supercell_matrix": [[-1, 2, -1], [1, 2, 1], [2, -1, -1]], "nearest_image_Å": 12.4, "means_over_directions_in_r²SCAN": {"optical_permittivity": 4.55, "static_permittivity": 17.6, "mean_longitudinal_optical_phonon_meV": 83}, "masses_of_one_band_and_valley_in_HSE06": {"electron": {"density_of_states": 1.6, "harmonic_mean": 1.3}, "hole": {"density_of_states": 3.1, "harmonic_mean": 2.7}}}, "notes_on_the_results": {"notes_with_values_in_HSE06_unless_they_name_another_method": ["In HISS the carrier changes its orbital on the defect between the minima. The curves keep to one orbital, so barriers beyond that change are less sure."]}, "run_times": ["HSE06 relaxation and search for lower electronic states in our DFT code, 3 runs (144 atoms): 34 to 63 s each on one H200.", "HSE06 in our DFT code: both charges' relaxations, the points of both curves, and the searches for lower electronic states (144 atoms): 343 s on one H100.", "HSE06 relaxation of the perfect supercell, and band edges in the primitive cell, in our DFT code (144 atoms): 19 s on one H200.", "HSE06 electron–phonon couplings with the band edges in our DFT code (144 atoms): 115 s on one H200.", "DD-r²SCAN in our DFT code: both charges' relaxations, the points of both curves, and the searches for lower electronic states (144 atoms): 478 s on one H200.", "DD-r²SCAN relaxation of the perfect supercell, and band edges in the primitive cell, in our DFT code (144 atoms): 17 s on one H200.", "HISS in our DFT code: both charges' relaxations, the points of both curves, and the searches for lower electronic states (144 atoms): 410 s on one H200.", "HISS relaxation of the perfect supercell, and band edges in the primitive cell, in our DFT code (144 atoms): 49 s on one H200.", "r²SCAN in our DFT code: both charges' relaxations, the points of both curves, and the searches for lower electronic states (144 atoms): 1,520 s on 32 vCPUs (AMD EPYC).", "r²SCAN relaxation of the perfect supercell, and band edges in the primitive cell, in our DFT code (144 atoms): 20 s on 32 vCPUs (AMD EPYC)."]}